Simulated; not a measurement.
{"formula": "ScIr3B2", "space_group": "P6/mmm", "property": "plasma frequency and Fermi velocity", "method": {"name": "r²SCAN", "program": "The DFT code and BoltzTraP2 26.3.1", "known_error": "In our tests on 28 metals, its plasma frequencies missed the measured ones by 13% in the median and were mostly too high, most of all in the magnets Fe and FeSn, at 1.7 and 2.6 times the measured."}, "notes": ["BoltzTraP2 interpolated the bands from 1539 irreducible k-points. The sums over the Fermi surface are at 300 K, without spin–orbit coupling. The plasma frequency is Drude's, unscreened. All electrons are taken to have one mean free path λ, which isn't calculated. Correlations that make electrons heavier are left out.", "These are the figures of the magnetic order that is given, and can change much with that order.", "The remaining notes are on the crystal's structure and ground state.", "r²SCAN can give a metal moments that are too large, or that the real one lacks, and can choose the wrong order."], "caution": "The crystal's structure or ground state is in some doubt; see the notes after the results.", "structure": {"cell": {"a": 5.539, "c": 2.903}, "sites": [["Sc", "1a", 0, 0, 0], ["Ir", "3g", 0.5, 0, 0.5], ["B", "2c", "1/3", "2/3", 0]], "relaxed_in": "r²SCAN", "starting_structure": "a calculated one from the Materials Project"}, "values": {"plasma_frequency_eV": 3.98, "rms_fermi_velocity_1e5_m_per_s": 7.63, "resistivity_times_mean_free_path_1e-16_ohm_m2": 24.5, "lowest_plasma_frequency_eV": 3.71, "highest_plasma_frequency_eV": 4.1, "resistivity_times_mean_free_path_along_best_axis_1e-16_ohm_m2": 23.0, "resistivity_times_mean_free_path_along_worst_axis_1e-16_ohm_m2": 25.3}, "ground_state": {"method": "r²SCAN", "program": "dft", "energy_above_hull_meV_per_atom": 57, "magnetic_order": "antiferromagnetic", "kind_of_order_is_decided_in_this_method": false}, "notes_on_the_results": {"notes": ["The plasma frequency is 4.10 eV in the ab plane and 3.71 along c, with a root mean square of 3.98.", "The resistivity times λ is 25.3 × 10⁻¹⁶ Ω m² in the ab plane and 23.0 along c, with a harmonic mean of 24.5.", "The remaining notes are on the crystal's structure and ground state.", "The magnetic order is undecided, since the lowest states are too close to rank with confidence."]}, "run_times": {"this_property": ["r²SCAN single point with band energies, 9 runs (12 atoms, 850 k-points, spin-polarised): from 45 s (bands at 100 k-points) to 95 s (bands at 513 k-points) on 16 vCPUs, summing to 11 min.", "BoltzTraP2, band interpolation and Boltzmann transport, 4 runs (12 atoms, 16 bands): from 9 s (100 irreducible k-points) to 21 s (1,539 irreducible k-points) on 4 vCPUs (Intel Xeon), summing to 54 s.", "Together these used 3.0 vCPU-hours."]}}